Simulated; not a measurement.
{"formula": "NbPd9Cu2", "space_group": "P4/mmm", "property": "optical response and colour of a metal", "method": {"name": "r²SCAN", "program": "dft", "known_error": "In our tests on 21 metals, its reflectance near 633 nm missed the measured one by 4 percentage points in the median, but by 19 to 28 in copper, TiN and AuAl₂, and in an earlier test by 38 in VN."}, "notes": ["The spectrum is that of independent particles, without local fields or spin–orbit coupling. The free electrons' damping isn't calculated, but taken as 0.1 eV. The transitions between bands are smeared by 0.1 eV, and their lifetimes, which would smooth peaks and dips, are left out.", "A reflectance is a flat surface's at normal incidence, and the colour is that of its mirror reflection in daylight. They and ε are means over polarisations. The film is free-standing and has that mean ε, and the sunlight is AM1.5G. The sphere is far smaller than the wavelength, and a value for a range is a mean over photon energy.", "The lowest plasmon is taken as the first energy at which ε₁ rises through zero with an ε₂ under 2, or under 5 if that zero is sharp. The strongest peak of energy loss can lie far higher. Over 8 eV ε₁ often grazes zero, so the plasmon can be many eV wide, and another zero could have counted. Its energy hasn't been tested against measurement."], "values": {"unscreened_plasma_energy_of_free_electrons_eV": 3.4, "least_unscreened_plasma_energy_over_polarisations_eV": 3.22, "polarisation_of_plasmon_and_onset": "none, as they are those of the mean ε", "lowest_plasmon_eV": 8.37, "interband_onset_eV": null, "reflectance_percent": {"450 nm": 56, "550 nm": 65, "633 nm": 65, "650 nm": 66}, "permittivity_at_633_nm": {"ε1": -9.0, "ε2": 27}, "interband_ε2": {"0.5 eV": 94, "0.75 eV": 73, "1 eV": 62, "1.25 eV": 41, "1.5 eV": 37, "2 eV": 27, "3 eV": 17, "5 eV": 6.2}, "plasmonic_quality_−ε1/ε2_at_633_nm": 0.33, "colour_CIELAB": {"L*": 84, "a*": -1, "b*": 6, "C*": 6}, "sunlight_absorbed_by_an_opaque_piece_percent": 34, "daylight_through_a_10_nm_film_percent": 18, "width_of_hyperbolic_range_eV": 0.0, "absorption_of_a_small_sphere_in_water_um2_per_um3": {"400 to 700 nm": 13, "700 to 1350 nm": 3.5}, "mean_interband_ε2_from_800_to_2500_nm": 59}, "structure": {"cell": {"a": 3.899, "c": 11.508}, "sites": [["Nb", "1a", 0, 0, 0], ["Pd", "1c", 0.5, 0.5, 0], ["Pd", "2e", 0, 0.5, 0.5], ["Pd", "2h", 0.5, 0.5, 0.3336], ["Pd", "4i", 0, 0.5, 0.1675], ["Cu", "2g", 0, 0, 0.3396]], "relaxed_in": "r²SCAN", "starting_structure": "a calculated one from the Alexandria database"}, "ground_state": {"method": "r²SCAN", "program": "dft", "energy_above_hull_meV_per_atom": 47, "magnetic_order": "none"}, "notes_on_the_results": {"notes": ["The free electrons' plasma energy is 3.40 eV (3.5 across c and 3.2 along c). With the transitions between bands, the lowest plasmon lies at 8.37 eV, where the mean ε₁ rises through zero and ε₂, with the free electrons' part, is 1.8.", "The mean ε₂ of the transitions between bands is already over 1 at 0.3 eV, the lowest energy that is looked at, so no onset is given. A clear window, in which it stays under 1 just above the plasmon, is looked for only where the plasmon lies under 5 eV.", "At 633 nm, depending on the polarisation, it reflects 66% across c and 64% along c, a contrast of 3 points by the unrounded values.", "The absorption of a small sphere of it in water has no strong, clear peak between 0.5 and 5 eV, but rises to 86 μm² per μm³ by 5 eV. The sphere's plasmon needs ε₁ near −3.5 and a small ε₂."]}, "run_times": {"this_property": ["r²SCAN single point with independent-particle optics (12 atoms, 384 k-points, 192-point k-mesh for the optics, 212 bands, k·p interpolation between the k-points): 3.2 min on 4 vCPUs (Intel Xeon)."]}}